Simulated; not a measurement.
{"formula": "RbBeScSe3", "space_group": "Cmcm", "property": "band gap", "method": {"name": "HSE06, without phonons or spin–orbit coupling, but for the values that name the coupling", "program": "dft", "known_error": "In our tests on 150 semiconductors to which it gave 1 to 4 eV, HSE06 missed the measured gap by 0.3 eV on average, and was up to about 1 eV too narrow in ionic ones."}, "notes": ["In our tests on 16 gaps under 4 eV, HSE06 with the coupling was 0.2 eV narrower than measured on average, and it can be 1 eV narrower in an ionic crystal.", "Coordinates of k are in the reciprocal axes of the conventional cell."], "structure": {"cell": {"a": 3.849, "b": 15.034, "c": 10.27}, "sites": [["Rb", "4c", 0, 0.26, 0.25], ["Be", "4c", 0, 0.5389, 0.25], ["Sc", "4a", 0, 0, 0], ["Se", "4c", 0, 0.9475, 0.25], ["Se", "8f", 0, 0.3829, 0.5662]], "relaxed_in": "r²SCAN+rVV10", "starting_structure": "a calculated one from the Open Quantum Materials Database"}, "values": {"band_gap_eV": 2.49, "gap_type": "indirect", "valence_top_at": "Γ", "conduction_bottom_at": "zone-boundary point k = (0, 1, 0)", "least_direct_gap_eV": 2.58, "least_direct_gap_at": "zone-boundary point k = (0, 1, 0)", "band_gap_with_spin_orbit_eV": 2.43}, "ground_state": {"method": "r²SCAN+rVV10", "program": "dft", "energy_above_hull_meV_per_atom": 0, "band_gap_eV": 1.9, "magnetic_order": "none"}, "notes_on_the_results": {"notes": ["The gap with spin–orbit coupling is HSE06's, less the 0.06 eV that the coupling takes from the gap in r²SCAN on this structure."]}, "run_times": {"this_property": ["HSE06 single point with band energies (12 atoms, 48 k-points, bands at 2 k-points): 33 s on 16 vCPUs (AMD EPYC).", "r²SCAN single point, 2 runs (12 atoms): 8 s (48 k-points) and 14 s (144 k-points) on 4 vCPUs (AMD EPYC).", "r²SCAN single point with band energies (12 atoms, 48 k-points, bands at 66 k-points): 9 s on 16 vCPUs (AMD EPYC).", "r²SCAN single point with band energies, 2 runs (12 atoms, 48 k-points): 7 s (bands at 7 k-points) and 11 s (bands at 17 k-points) on 4 vCPUs (AMD EPYC).", "r²SCAN+SOC single point with band energies (12 atoms, 48 k-points, with a search for the band edges over many further k-points): 9 s on 16 vCPUs (AMD EPYC).", "Together these used 16 vCPU-minutes.", "Of these, the runs added for a study of the band edges with spin–orbit coupling (methods run: r²SCAN, r²SCAN+SOC) used 7.5 vCPU-minutes.", "A calculation may also rest on runs that weren't added for it."]}}